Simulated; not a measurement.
{"conductor": "Rh (fcc)", "grain_boundary": "asymmetric 33.3° tilt boundary about [111], (-1 7 -6)/(-2 3 -1)", "series": ["Asymmetric tilt boundaries about [111] in Rh (fcc)", "The asymmetric 33.3° tilt boundary about [111], (-1 7 -6)/(-2 3 -1) in cubic conductors"], "method_of_the_energies": "Plane-wave PAW DFT in our DFT code, at 0 K, without vibrations or spin–orbit coupling. The periodic cell has 306 atoms, and two boundaries about 16 Å apart, which an inversion makes alike. r²SCAN relaxed its atoms (to 0.015 eV/Å, on a coarser mesh, and without the program's test for saddles) and its third vector. The energies are single points on a mesh of 14 k-points in the whole zone, in a single layer along the normal, with a Gaussian smearing of 0.15 eV extrapolated to none, and with the search for lower electronic states on. Those in PBEsol and RPBE are on r²SCAN's structures, scaled evenly to each method's own bulk volume. The plane waves fade out smoothly around 450 eV in r²SCAN, 450 eV in PBEsol and 450 eV in RPBE. The boundary's energy is the excess over the perfect crystal, strained as each grain is, on the same k-points in the plane, so that much of their error cancels.", "method_of_the_resistance": "Landauer transmission at zero bias between two semi-infinite perfect crystals, from plane-wave PAW DFT in our DFT code, in r²SCAN, PBEsol and LAK (the meta-GGA of Lebeda, Aschebrock and Kümmel), all on one structure. The junction's potential comes from a slab of 445 atoms, with about 15 Å or more of each crystal, k-points that span 38 Å or more, a Gaussian smearing of 0.1 eV and no search for lower electronic states. Each crystal's potential comes from a bulk run of its own. The plane waves fade out smoothly around 450 eV in r²SCAN, 360 eV in PBEsol and 570 eV in LAK. The conductance per area, G, is averaged over the electrons' energies at 300 K, with the atoms at rest, and is summed over 44 inequivalent k-points in r²SCAN, on a fixed mesh of 14×6. With G₁ and G₂ the perfect crystals' ballistic conductances, the specific resistance is 1/G − (1/G₁ + 1/G₂)/2, a formula that takes the arriving electrons' directions to be randomised. 1 fΩ m² is 10⁻¹⁵ Ω m². The junction is one boundary of the periodic cell, cut midway to the next on each side, and not relaxed again. The program's second, refined self-consistent run was left out.", "structure_found_by": "Learned potentials only proposed the structures. 2 independent searches, and one more from their best, made 1,586 trials on the learned NEP89 and PET-MAD-XS, many with annealing, that varied the grains' slide and the boundary's number of atoms. The learned PET-MAD ranked the best. r²SCAN relaxed 5 candidates, and this is the lowest that ended soundly, as the relaxation's mesh ranked them. No larger repeat was tried, and the search kept the boundary to a layer about 10 Å thick.", "tests": "These tests began from our usual meshes, which have a single layer of k-points along the normal. We tested one randomly drawn high-angle boundary in each of nine conductors, in r²SCAN. Grains about 1.7 times as thick changed the energy by at most 3%. Outside MoSi2, they changed the resistance by 4% in Cu and by under 2% in the rest. In six, 18 Å of each crystal in place of 11, and a finer sum over k-points, each changed the resistance by under 1%. MoSi2's changed by 7% with a longer slab and by 2% with a finer sum. Searches twice as long, from other seeds, changed the energy by at most 1.9% for eight boundaries in elemental metals and eight in compounds, but two of their resistances by 5 and 9%. For one boundary each in CoAl, RhAl, IrAl, NiSi and NiSi2, 22 Å of each crystal in place of 15 changed the resistance by at most 0.4%, though a crystal's potential had strayed by up to 0.5 eV. On 15 ordered grain boundaries in 11 conductors, 25 Å of each crystal in the slab changed the resistance by at most 0.5%. As a second code, SIESTA with TBtrans repeated 21 of our smaller general boundaries and faults in PBEsol, on the same structures and by the same formula. Of those, 9 had guests, and all were drawn at random. Our DFT code's whole resistance differed from SIESTA's by a median 0.9%, and by at most 19%.", "lab_check": "This method missed its lab check. As a share of what measured polycrystals show for each boundary crossed, which is itself uncertain by up to twofold, the median resistance of three to five clean general boundaries was about 110% in Al, 30% in Cu and 30% in Ni. Against less certain measurements it was about 110% in Ag, 50% in Au and 90% in Mo. In Zn the search gave too few boundaries to compare. Earlier studies by this method missed too, as real boundaries in bulk metals resisted more than the calculated ones. These energies haven't been compared with measurements.", "geometry": {"chosen": "As one of a series of tilts about [111], with unlike planes on the two sides.", "lower grain": {"plane": "(-1 7 -6)", "along_x": "[-1 -1 -1]"}, "upper grain": {"plane": "(-2 3 -1)", "along_x": "[-1 -1 -1]"}, "disorientation_deg": 33.3, "that_smallest_equivalent_rotation's_axis_from_the_boundary's_normal_deg": 90, "within_Brandon's_limit_of": "Σ7, at 4.9° from it", "largest_strain_of_either_grain_in_the_plane_percent": 0.43, "r²SCAN_lattice_constants_A": [3.801, 3.801, 3.801]}, "energy_J_m2": {"r²SCAN": 1.63, "PBEsol": 1.81, "RPBE": 1.47}, "resistance": {"r²SCAN": {"specific_resistance_fOhm_m2": 0.484, "conductance_per_fOhm_m2": 1.092, "perfect_crystal's_ballistic_conductance_per_fOhm_m2": 2.32, "percent_of_channels_reflected": 52.9, "percent_that_must_reflect_for_want_of_a_channel_at_the_same_wavevector_of_this_cell": 2.0, "change_in_the_resistance_on_every_other_k_point_percent": -1.2}, "PBEsol": {"specific_resistance_fOhm_m2": 0.491, "conductance_per_fOhm_m2": 1.08, "perfect_crystal's_ballistic_conductance_per_fOhm_m2": {"lower grain": 2.3, "upper grain": 2.31}, "percent_of_channels_reflected": {"lower grain": 52.9, "upper grain": 53.2}, "percent_that_must_reflect_for_want_of_a_channel_at_the_same_wavevector_of_this_cell": {"lower grain": 2.0, "upper grain": 2.0}, "change_in_the_resistance_on_every_other_k_point_percent": -0.5}, "LAK": {"specific_resistance_fOhm_m2": 0.474, "conductance_per_fOhm_m2": 1.108, "perfect_crystal's_ballistic_conductance_per_fOhm_m2": 2.33, "percent_of_channels_reflected": 52.5, "percent_that_must_reflect_for_want_of_a_channel_at_the_same_wavevector_of_this_cell": 2.0, "change_in_the_resistance_on_every_other_k_point_percent": -1.4}}, "its_range_across_methods_as_percent_of_their_mean": 3.6, "resistivity_that_one_such_boundary_across_a_line_every_10_nm_would_add_uOhm_cm": {"r²SCAN": 4.84, "PBEsol": 4.91, "LAK": 4.74}, "resistance_over_that_of_a_wall_that_scatters_every_electron_at_random": {"r²SCAN": 1.1, "PBEsol": 1.1, "LAK": 1.1}, "copper_by_the_same_methods": {"of": "the same boundary", "specific_resistance_fOhm_m2": {"r²SCAN": 0.257, "PBEsol": 0.256, "LAK": 0.267}, "this_one's_over_that": {"r²SCAN": 1.9, "PBEsol": 1.9, "LAK": 1.8}}, "another_form_of_this_boundary": {"about": "In r²SCAN, the next form, as the relaxation's mesh ranked them.", "energy_J_m2": 1.63, "specific_resistance_fOhm_m2": 0.494}, "the_boundary": {"about": "In r²SCAN, against the perfect crystal with as many atoms. An atom is disturbed if its dozen or so nearest neighbours lie, as a root mean square, over 0.27 Å from their places on either side.", "repeat's_area_A2": 134.5, "excess_volume_A3_per_A2": 0.32, "disturbed_atoms_per_nm2": 40.9, "thickness_of_their_layer_A": 7.3, "change_in_pairs_within_3.24_A_per_nm2": {"Rh–Rh": -23.0}, "shortest_distances_A": {"Rh–Rh": {"here": 2.42, "in_the_bulk": 2.69}}, "roomiest_hole's_distance_to_its_atoms_A": {"here": 2.18, "in_the_bulk": 1.9}}, "structure": {"repeat_in_the_plane_A": [[6.5829, 0.0, 0.0], [-2.1943, 20.4373, 0.0]], "lower_crystal": {"fills_the_heights_below_A": -0.102, "vectors_A": [[-6.5829, 0.0, 0.0], [-2.1943, -10.2186, 0.0], [-2.1942, 1.5447, 0.2046]], "atoms_A": [["Rh", 0.0, 15.328, 0.0]]}, "atoms_between_A": [["Rh", -0.006, 15.324, -0.031], ["Rh", 4.395, 5.113, 0.031], ["Rh", 4.386, 16.868, 0.196], ["Rh", 2.201, 6.656, 0.231], ["Rh", 2.191, 18.419, 0.378], ["Rh", 0.005, 8.203, 0.425], ["Rh", 0.001, 19.962, 0.614], ["Rh", 4.394, 9.742, 0.633], ["Rh", 2.191, 11.289, 0.803], ["Rh", 0.002, 1.068, 0.82], ["Rh", -0.005, 12.83, 1.015], ["Rh", 4.389, 2.613, 1.035], ["Rh", 4.382, 14.374, 1.218], ["Rh", 2.197, 4.161, 1.253], ["Rh", 2.184, 15.921, 1.399], ["Rh", 0.011, 5.706, 1.43], ["Rh", 0.0, 17.466, 1.624], ["Rh", 4.398, 7.252, 1.656], ["Rh", 4.39, 19.008, 1.827], ["Rh", 2.203, 8.794, 1.856], ["Rh", 4.389, 0.121, 2.045], ["Rh", 0.009, 10.335, 2.048], ["Rh", 4.391, 11.882, 2.251], ["Rh", 2.195, 1.674, 2.282], ["Rh", 2.193, 13.42, 2.435], ["Rh", -0.008, 3.203, 2.451], ["Rh", -0.01, 14.965, 2.636], ["Rh", 4.385, 4.755, 2.673], ["Rh", 4.382, 16.52, 2.848], ["Rh", 2.212, 6.316, 2.899], ["Rh", 2.193, 18.075, 3.024], ["Rh", 0.015, 7.848, 3.094], ["Rh", -0.006, 19.617, 3.277], ["Rh", 4.404, 9.387, 3.29], ["Rh", 2.206, 10.923, 3.457], ["Rh", -0.007, 0.711, 3.474], ["Rh", 0.001, 12.47, 3.673], ["Rh", 4.384, 2.256, 3.703], ["Rh", 4.393, 14.026, 3.868], ["Rh", 2.198, 3.817, 3.919], ["Rh", 2.184, 15.558, 4.033], ["Rh", -0.004, 5.362, 4.038], ["Rh", -0.013, 17.114, 4.256], ["Rh", 4.399, 6.884, 4.348], ["Rh", 4.392, 18.667, 4.481], ["Rh", 2.205, 8.444, 4.557], ["Rh", 2.191, 20.206, 4.709], ["Rh", 0.015, 10.002, 4.723], ["Rh", 2.19, 1.311, 4.925], ["Rh", 4.402, 11.528, 4.929], ["Rh", 2.192, 13.065, 5.077], ["Rh", 0.0, 2.809, 5.087], ["Rh", -0.001, 14.608, 5.29], ["Rh", 4.377, 4.393, 5.356], ["Rh", 4.38, 16.161, 5.504], ["Rh", 2.234, 5.96, 5.59], ["Rh", 2.176, 17.714, 5.605], ["Rh", 0.034, 7.461, 5.817], ["Rh", 4.447, 9.026, 5.945], ["Rh", -0.002, 19.243, 5.949], ["Rh", 2.193, 10.597, 6.121], ["Rh", -0.001, 0.364, 6.152], ["Rh", 4.366, 1.913, 6.383], ["Rh", -0.006, 12.121, 6.416], ["Rh", 4.391, 13.686, 6.516], ["Rh", 0.039, 4.907, 6.523], ["Rh", 2.199, 3.423, 6.592], ["Rh", 2.189, 15.178, 6.658], ["Rh", -0.036, 16.764, 6.909], ["Rh", 4.388, 6.549, 6.995], ["Rh", 4.407, 18.309, 7.14], ["Rh", 0.035, 9.572, 7.329], ["Rh", 2.2, 19.774, 7.404], ["Rh", 2.493, 8.36, 7.437], ["Rh", 2.252, 0.907, 7.588], ["Rh", 4.357, 11.169, 7.605], ["Rh", -0.109, 2.626, 7.738], ["Rh", 2.23, 12.79, 7.738], ["Rh", -0.016, 14.386, 7.938], ["Rh", 2.195, 17.238, 8.082], ["Rh", 1.297, 6.353, 8.113], ["Rh", 4.4, 15.87, 8.271], ["Rh", -0.023, 18.794, 8.614], ["Rh", 5.601, 4.948, 8.73], ["Rh", 2.025, 10.477, 8.741], ["Rh", 3.381, 3.65, 8.8], ["Rh", 0.126, 0.112, 8.841], ["Rh", 4.474, 1.333, 8.984], ["Rh", 5.728, 7.664, 8.985], ["Rh", 4.518, 13.341, 9.087], ["Rh", 2.106, 14.872, 9.359], ["Rh", 0.332, 12.398, 9.488], ["Rh", 3.479, 6.187, 9.54], ["Rh", -0.88, 10.192, 9.62], ["Rh", 3.644, 18.4, 9.696], ["Rh", 1.407, 2.138, 9.706], ["Rh", 3.501, 8.786, 9.987], ["Rh", 1.312, 4.694, 10.073], ["Rh", 1.225, 17.066, 10.288], ["Rh", -0.806, 15.386, 10.474], ["Rh", 1.453, 19.729, 10.54], ["Rh", 1.304, 7.355, 10.547], ["Rh", 5.728, 3.154, 10.582], ["Rh", 3.572, 11.458, 10.6], ["Rh", 5.721, 5.873, 11.119], ["Rh", -0.866, 18.145, 11.129], ["Rh", 1.313, 9.959, 11.15], ["Rh", 3.498, 1.797, 11.207], ["Rh", 3.559, 14.017, 11.264], ["Rh", 1.29, 0.295, 11.493], ["Rh", 3.52, 4.414, 11.56], ["Rh", -0.873, 8.481, 11.584], ["Rh", 3.563, 16.631, 11.587], ["Rh", 1.386, 12.596, 11.673], ["Rh", 3.507, 7.068, 12.078], ["Rh", -0.84, 11.153, 12.088], ["Rh", 1.357, 15.211, 12.098], ["Rh", 3.548, 19.327, 12.117], ["Rh", 1.316, 2.946, 12.143], ["Rh", 3.536, 9.668, 12.615], ["Rh", 1.326, 5.593, 12.62], ["Rh", -0.825, 13.759, 12.625], ["Rh", 5.728, 1.474, 12.628], ["Rh", 1.375, 17.881, 12.679], ["Rh", -0.831, 16.371, 13.096], ["Rh", 5.711, 4.11, 13.115], ["Rh", 3.527, 0.039, 13.126], ["Rh", 1.333, 8.211, 13.131], ["Rh", 3.564, 12.266, 13.165], ["Rh", 5.712, 6.756, 13.64], ["Rh", -0.849, 19.029, 13.642], ["Rh", 3.522, 2.688, 13.644], ["Rh", 1.355, 10.84, 13.668], ["Rh", 3.561, 14.925, 13.685], ["Rh", 3.523, 5.305, 14.126], ["Rh", -0.844, 9.381, 14.14], ["Rh", 3.559, 17.549, 14.148], ["Rh", 1.335, 1.202, 14.16], ["Rh", 1.359, 13.47, 14.186], ["Rh", 3.533, 7.926, 14.64], ["Rh", 1.327, 3.849, 14.651], ["Rh", -0.832, 12.001, 14.659], ["Rh", 1.353, 16.097, 14.659], ["Rh", 3.529, 20.182, 14.67], ["Rh", 1.329, 6.466, 15.152], ["Rh", 5.717, 2.373, 15.159], ["Rh", -0.834, 14.638, 15.175], ["Rh", 1.341, 18.736, 15.177], ["Rh", 3.556, 10.537, 15.189], ["Rh", 5.716, 5.005, 15.656], ["Rh", 3.528, 0.911, 15.671], ["Rh", -0.84, 17.261, 15.684], ["Rh", 1.35, 9.08, 15.689], ["Rh", 3.562, 13.161, 15.692]], "upper_crystal": {"fills_the_heights_above_A": 15.93, "vectors_A": [[2.1943, 4.0875, 0.0], [-4.3886, 4.0875, 0.0], [-0.0006, 2.6276, 0.5087]], "atoms_A": [["Rh", 3.536, 3.54, 16.184]]}}, "run_times": ["r²SCAN relaxation of the bulk, in our DFT code (1 atoms): 8 s on 16 vCPUs (AMD EPYC).", "r²SCAN relaxation of the two strained crystals, in our DFT code (1 atoms): 27 s on one H200.", "search for the boundary's low forms, on the learned potentials NEP89, PET-MAD-XS and PET-MAD, 3 runs: 2,525 to 2,656 s each on 32 vCPUs (AMD EPYC, Intel Xeon).", "r²SCAN relaxation of a form of the boundary, in our DFT code, 5 runs (292 to 315 atoms): 17 to 28 s each on one H200.", "r²SCAN single points of the grains' perfect crystals, in our DFT code, 2 runs (1 atoms): 10 to 19 s each on one H200.", "r²SCAN single point of the bicrystal, in our DFT code, 2 runs (300 to 306 atoms): 96 to 99 s each on one H200.", "PBEsol relaxation of the bulk, in our DFT code (1 atoms): 6 s on 16 vCPUs (AMD EPYC).", "PBEsol single point of the bicrystal, in our DFT code (306 atoms): 42 s on one H200.", "PBEsol single points of the grains' perfect crystals, in our DFT code (1 atoms): 13 s on one H200.", "RPBE relaxation of the bulk, in our DFT code (1 atoms): 6 s on 16 vCPUs (AMD EPYC).", "RPBE single point of the bicrystal, in our DFT code (306 atoms): 47 s on one H200.", "RPBE single points of the grains' perfect crystals, in our DFT code (1 atoms): 15 s on one H200.", "r²SCAN transmission in our DFT code, 2 runs (442 to 445 atoms): 483 to 501 s each on one H200.", "PBEsol transmission in our DFT code (445 atoms): 442 s on one H200.", "LAK transmission in our DFT code (445 atoms): 671 s on one H200."]}